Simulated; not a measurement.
{"formula": "K2Os(NO)(NO2)2Cl3", "space_group": "P2_1/m", "property": "electric field gradients and quadrupole couplings", "method": {"name": "r²SCAN", "program": "dft", "known_error": "These runs use's own PAW data, which differ from the ground state's."}, "notes": ["The gradients are for atoms at rest. Vzz is the tensor's principal value of largest size. A coupling is the size of eQVzz/h, for the isotope's tabulated quadrupole moment Q (Stone, IAEA, INDC(NDS)-0833, 2021). A site's number counts its element's sites in the structure's order.", "Spin–orbit coupling is left out, which can move the gradients at and beside Os. In our tests it moved some heavy elements' by next to nothing, and Bi's in Bi₂Se₃ by over half.", "We haven't compared a gradient at Os with measurement, so the known error doesn't cover it.", "The remaining notes are on the crystal's structure and ground state.", "A measured crystal that otherwise matches it is reported with a distortion to a lower symmetry, which the calculated one lacks.", "The gap in r²SCAN is typically 20 to 30% too narrow, by our tests."], "caution": "Some of these results are doubtful; see the notes after them.", "values": {"sites": {"K1": {"Vzz_1e21_V_per_m2": 1.67, "asymmetry": 0.18, "isotope": "39K", "quadrupole_coupling_size_MHz": 2.44, "highest_NQR_line_MHz": 1.23}, "K2": {"Vzz_1e21_V_per_m2": 0.97, "asymmetry": 0.91, "isotope": "39K", "quadrupole_coupling_size_MHz": 1.41, "highest_NQR_line_MHz": 0.798}, "Os": {"Vzz_1e21_V_per_m2": -4.85, "asymmetry": 0.0, "Vzz_axis": "at 13° to its shortest bond (to N)", "isotope": "189Os", "quadrupole_coupling_size_MHz": 101, "highest_NQR_line_MHz": 50.5}, "N1": {"Vzz_1e21_V_per_m2": -2.43, "asymmetry": 0.17, "isotope": "14N", "quadrupole_coupling_size_MHz": 1.2, "highest_NQR_line_MHz": 0.951}, "N2": {"Vzz_1e21_V_per_m2": -5.95, "asymmetry": 0.25, "isotope": "14N", "quadrupole_coupling_size_MHz": 2.94, "highest_NQR_line_MHz": 2.39}, "Cl1": {"Vzz_1e21_V_per_m2": 15.5, "asymmetry": 0.13, "isotope": "35Cl", "quadrupole_coupling_size_MHz": 30.7, "highest_NQR_line_MHz": 15.4}, "Cl2": {"Vzz_1e21_V_per_m2": 18.0, "asymmetry": 0.02, "isotope": "35Cl", "quadrupole_coupling_size_MHz": 35.5, "highest_NQR_line_MHz": 17.8}, "O1": {"Vzz_1e21_V_per_m2": 9.52, "asymmetry": 0.04, "isotope": "17O", "quadrupole_coupling_size_MHz": 5.89, "highest_NQR_line_MHz": 1.77}, "O2": {"Vzz_1e21_V_per_m2": -20.4, "asymmetry": 0.63, "isotope": "17O", "quadrupole_coupling_size_MHz": 12.6, "highest_NQR_line_MHz": 3.55}, "O3": {"Vzz_1e21_V_per_m2": -20.2, "asymmetry": 0.74, "isotope": "17O", "quadrupole_coupling_size_MHz": 12.5, "highest_NQR_line_MHz": 3.46}}}, "structure": {"cell": {"a": 6.858, "b": 7.645, "c": 10.362, "beta": 102.24}, "sites": [["K", "2e", 0.1025, 0.25, 0.1274], ["K", "2e", 0.7187, 0.25, 0.466], ["Os", "2e", 0.3866, 0.25, 0.7652], ["N", "2e", 0.4991, 0.25, 0.9321], ["N", "4f", 0.1952, 0.057, 0.8024], ["Cl", "2e", 0.211, 0.25, 0.545], ["Cl", "4f", 0.3981, 0.5283, 0.2955], ["O", "2e", 0.5568, 0.25, 0.0451], ["O", "4f", 0.128, 0.5542, 0.719], ["O", "4f", 0.1521, 0.0511, 0.913]], "relaxed_in": "r²SCAN", "starting_structure": "a measured one from the Crystallography Open Database"}, "ground_state": {"method": "r²SCAN", "program": "dft", "energy_above_hull_meV_per_atom": 87, "magnetic_order": "none"}, "notes_on_the_results": {"notes": ["By Löwdin's projections in the DFT code, Os's d orbitals hold 6.40 electrons, and dxy + dx²−y² − (dxz + dyz)/2 − dz² is +0.42, with z along the axis of Vzz. These counts move charge from anions to cations, so they compare only between sites with like neighbours, and to about 0.03 electron. A positive imbalance makes Vzz more positive, but uneven p orbitals, which aren't counted, often outweigh it.", "Where the asymmetry is near 1, Vzz's sign and axis say little.", "The remaining notes are on the crystal's structure and ground state.", "The crystal's relaxation began in space group P-1 with 28 atoms in the primitive cell, and ended within 0.03 Å of the higher symmetry of space group P2_1/m."]}, "run_times": {"this_property": ["r²SCAN single point with electric field gradients (28 atoms, 80 k-points): 55 s on 4 vCPUs (Intel Xeon).", "r²SCAN single point (28 atoms, 80 k-points): 29 s on 16 vCPUs (AMD EPYC).", "Together these used 11 vCPU-minutes."]}}